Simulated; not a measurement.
{"subject": "A step of wet etching: the Hf–N bond of HfF₃–NH₂, attacked in water by HF₂⁻, with 3 further water molecules", "context": "The cluster is a free molecule that stands for one site of the oxidised surface of a nitride of Hf, with no lattice to hold it. A metal starts with at most four neighbours here, fewer than it has in many solids, and so may react far more easily than its film. Its levels include its uptake of water, which is taken to be fast, so they aren't like for like with a nonmetal's. It can take up only the case's own few waters, which it shares with any second metal, so it may still have too few. The etchant is met in buffered and dilute HF. Clusters and etchants are crossed systematically, so this needn't be a workable etch, and one step's rate isn't a film's etch rate.", "cluster_smiles": "[F][Hf:1]([F])([F])[NH2:2]", "etchant_smiles": "[F-:3].F", "numbered_atoms": "1 is the centre, 2 leaves it, and 3 or an atom like it attacks. Protons on N, O, S and halogens are free to move, so the names are of the starting forms.", "total_charge": -1, "method": {"search": "A learned potential (OrbMol-v2), with a correction for the solvent that we fitted to DFT, searched at random for the complexes, intermediates and saddles, with protons passing directly or by way of the other molecules. It kept only paths on which the named etchant breaks the named bond, though a water may bind the centre too, and which leave the cluster's other bonds whole. So an attack by another of the molecules, on another bond or on a capping group may be faster. Most of that search ran on a quicker network that we taught to copy the potential, which then refined the lowest. A second search tried more of the waters on each metal, and other ways of sharing them and their protons, at the minima and saddles of the likelier paths, and a third did so again at those that then seemed to decide the barrier. DFT converged those that seemed clearly lower, and ωB97M-V chose among them. B3LYP-D4 binds each of a metal's ligands about 10 kJ/mol more weakly than ωB97M-V. That, and its liking for H₃O⁺, were then allowed for in choosing those forms, the paths and the side wells. All structures are closed shells, so no path by way of radicals, or of the solid's own electrons and holes, was searched.", "structures_and_vibrations": "B3LYP-D4 in PySCF, in a C-PCM continuum of water with SMD's radii (but at least 2 Å for metals), then converged the lowest candidates, followed each saddle downhill to both its ends by relaxations in short steps, and gave the vibrations, by differences of its forces. Its basis is def2-SVP on H to F, and def2-TZVP on heavier atoms without the main groups' f functions, with diffuse functions on N, chalcogens and halogens. Every structure, vibration and energy here is from DFT or beyond. ", "energies": "Final energies are single points by PySCF, in the def2-TZVPD basis with density fitting, in SMD's continuum of water at 25 °C, with SMD18's radii for Br and I and at least 2 Å for each metal. Elements past Kr have def2's scalar-relativistic core potentials, and there is no other relativity, no spin–orbit coupling and no counterpoise correction. The second continuum is C-PCM, with 1.2 times the van der Waals radii (1.32 Å for H, and at least 2.4 Å for metals) and no surface tensions. The values in a vacuum are on the same structures. There most ions with two or more negative charges don't bind their last electrons, which only the basis holds in. CCSD(T) is a composite estimate of its basis limit in a vacuum, with ωB97M-V's solvation energy added: Hartree–Fock in quadruple zeta, MP2's correlation extrapolated from triple and quadruple zeta (both by PySCF), and Psi4's DLPNO-CCSD(T) less its local MP2 in triple zeta, with its normal cut-offs, but for a tight one on pairs and looser ones on triples. The bases are jun-cc-pV(n+d)Z for H, B to F and Al to Cl, cc-pwCVnZ for the d block, and aug-cc-pwCVnZ less its highest diffuse shell for the heavier p block, with core potentials from Cu on. The d block's outer cores and the heavier p block's d shells are correlated, and other cores are frozen. On 14 small reactions of ours, the local approximation was 0.014 eV (0.6% of their mean size) from canonical CCSD(T) on average, and at most 0.04 eV (3%), and bound every complex a little too weakly.", "charges_and_bond_orders": "Charges, Wiberg's bond orders (both in intrinsic atomic orbitals) and frontier levels are ωB97M-V's in SMD. Atoms are numbered by their lines in that point's own structure, and angles are in degrees.", "free_energies": "A free energy adds to each method's energy the zero-point and thermal terms of a rigid rotor and harmonic oscillator, with Grimme's free-rotor entropy for soft modes, at 1 mol/L. Each state is the lowest arrangement that was found for it, with no symmetry number or entropy of conformers, so values are for one bond. Changes of conformer and of hydrogen bonds, the moves of protons away from an intermediate's centre or within the reactants' and products' complexes, and a metal's uptake of water are all taken to be fast.", "barriers_and_rates": "The barrier is the largest rise in free energy along the path, from the separate reactants, their complex, or any intermediate that is reached before that rise's top. B3LYP-D4, with estimated thermal terms, judges which minima off the path are so reached. But where such a minimum seemed deep enough to raise the barrier, and its way in lay within about 30 kJ/mol of that top, ωB97M-V at 25 °C settles it for all methods. Every method's barrier is along the path that is lowest by ωB97M-V, which needn't be its own lowest. Rates are Eyring's, with no tunnelling or recrossing. The continuum is that of pure water at 25 °C at every temperature, which is a rough stand-in for a hot or concentrated bath, and its own entropy is counted in the energy. Bringing molecules together costs a gas's entropy here, so a barrier from the separate reactants probably grows too fast with temperature, by roughly 15 kJ/mol in 100 K, and these rates give no reliable activation energy."}, "known_errors": "These calculations missed their check against measurements, in every method. On 31 measured rates of molecules in water, ωB97M-V's barriers are 13 kJ/mol (17%) off on average, which is over a hundredfold in rate. It orders 49 of 53 clearly different pairs of molecules' rates rightly, but its differences are about as far off as the measured ones are large. Against 19 etch rates of Si, Ge and their compounds, each taken as one site's barrier, it's 27 kJ/mol (30%) off, and orders only 16 of 21 clear pairs rightly, so it doesn't predict selectivities. Its 22 activation energies are 30 kJ/mol (51%) too low on average. No molecule tested an oxidation, fluoride's attack on Si, or any bond of Si or Ge but Si–O, and nothing tested HfO₂, ZrO₂, a low-k film or any III–V compound but AlN. For metals, ωB97M-V's barriers are 15 kJ/mol (29%) too low on average for eight exchanges on dissolved Al and Ga. Against nine etch rates of metals' oxides they are 44 (54%) too low, and order only 8 of 14 clear pairs rightly. In our own tests, three new searches in place of the one, with an earlier and less thorough way of following them up, moved 102 barriers by 4 kJ/mol (6%) on average, 13 of them by over 10, and by at most 26. Converging and vibrating the structures again in a triple-zeta basis on every atom moved 21 smaller cases' barriers by 1.2 kJ/mol (1.4%) on average, and by at most 4. The forces leave out the grid's response. Adding it, on a finer grid, moved 34 structures' free energies by 0.3 kJ/mol on average (0.4% of a typical barrier), and by at most 3.", "separate_reactants": {"about": "The zero of every level is the cluster alone at 1 mol/L, and the etchant together with its waters at 1 mol/L, each in the continuum. Its metal has taken up no more water there, so the other levels include any that it then binds. The etchant's waters are arranged as in a further search, for forms with fewer hydrogen bonds, whose softer vibrations lower the free energy. ", "cluster": {"centre": "Hf2", "centre's_charge": 2.04, "centre's_neighbours": [{"atoms": "Hf2–N1", "group": "NH₂, which leaves", "length_ang": 2.023, "bond_order": 1.01, "charge": -1.0, "hydrogen_bonds_accepted": 0}, {"atoms": "Hf2–F3", "group": "F", "length_ang": 1.959, "bond_order": 0.73, "charge": -0.57, "hydrogen_bonds_accepted": 0, "angle_from_the_leaving_atom": 108}, {"atoms": "Hf2–F4", "group": "F", "length_ang": 1.95, "bond_order": 0.76, "charge": -0.55, "hydrogen_bonds_accepted": 0, "angle_from_the_leaving_atom": 107}, {"atoms": "Hf2–F5", "group": "F", "length_ang": 1.953, "bond_order": 0.75, "charge": -0.56, "hydrogen_bonds_accepted": 0, "angle_from_the_leaving_atom": 106}], "highest_filled_eV": -9.824, "lowest_empty_eV": 0.682}, "etchant_with_its_waters": {"molecules": "HF₂⁻ + 3 H₂O", "highest_filled_eV": -11.33, "imaginary_modes_counted_as_real_per_cm": ["52i"]}}, "mechanism": "binding first: the metal takes a new group, beside its waters or in place of one, and the bond breaks afterwards", "lowest_path_found": [{"point": "the reactants' complex", "molecules": "HfH₆NO₂F₃ + HF₂⁻ + H₂O", "free_energy_at_25_C_kJ_per_mol": {"ωB97M-V": -144.6, "PBE0-D3(BJ)": -132.3, "r²SCAN-D4": -148.9, "LC-ωPBE-D3(BJ)": -141.8, "CCSD(T)": -141.6, "ωB97M-V in C-PCM": -187.2}, "energy_without_thermal_terms_by_ωB97M-V_kJ_per_mol": -224.0, "centre": "Hf2", "centre's_charge": 1.81, "centre's_neighbours": [{"atoms": "Hf2–N5", "group": "NH₃, which leaves", "length_ang": 2.377, "bond_order": 0.34, "charge": -0.81, "hydrogen_bonds_accepted": 0}, {"atoms": "Hf2–F1", "group": "F", "length_ang": 1.999, "bond_order": 0.67, "charge": -0.59, "hydrogen_bonds_accepted": 0, "angle_from_the_leaving_atom": 173}, {"atoms": "Hf2–F3", "group": "F", "length_ang": 2.052, "bond_order": 0.55, "charge": -0.61, "hydrogen_bonds_accepted": 1, "angle_from_the_leaving_atom": 81}, {"atoms": "Hf2–F4", "group": "F", "length_ang": 1.992, "bond_order": 0.68, "charge": -0.58, "hydrogen_bonds_accepted": 0, "angle_from_the_leaving_atom": 85}, {"atoms": "Hf2–O9", "group": "OH", "length_ang": 1.982, "bond_order": 0.89, "charge": -0.88, "hydrogen_bonds_accepted": 0, "angle_from_the_leaving_atom": 88}, {"atoms": "Hf2–O10", "group": "OH₂", "length_ang": 2.225, "bond_order": 0.41, "charge": -0.73, "hydrogen_bonds_accepted": 0, "angle_from_the_leaving_atom": 85}]}, {"point": "saddle 1", "what": "Between the two ends of its descents, Hf2–F6 forms and H19 moves from F6 to F7.", "unstable_mode_per_cm": "123i", "that_mode_mostly_changes": ["Hf2–F6"], "free_energy_at_25_C_kJ_per_mol": {"ωB97M-V": -119.0, "PBE0-D3(BJ)": -100.0, "r²SCAN-D4": -124.2, "LC-ωPBE-D3(BJ)": -110.1, "CCSD(T)": -110.3, "ωB97M-V in C-PCM": -157.8}, "energy_without_thermal_terms_by_ωB97M-V_kJ_per_mol": -205.9, "centre": "Hf2", "centre's_charge": 1.82, "centre's_neighbours": [{"atoms": "Hf2–N5", "group": "NH₃, which leaves", "length_ang": 2.373, "bond_order": 0.35, "charge": -0.8, "hydrogen_bonds_accepted": 0}, {"atoms": "Hf2–F1", "group": "F", "length_ang": 2.013, "bond_order": 0.65, "charge": -0.6, "hydrogen_bonds_accepted": 0, "angle_from_the_leaving_atom": 158}, {"atoms": "Hf2–F3", "group": "F", "length_ang": 2.01, "bond_order": 0.62, "charge": -0.61, "hydrogen_bonds_accepted": 0, "angle_from_the_leaving_atom": 81}, {"atoms": "Hf2–F4", "group": "F", "length_ang": 2.006, "bond_order": 0.66, "charge": -0.59, "hydrogen_bonds_accepted": 0, "angle_from_the_leaving_atom": 76}, {"atoms": "Hf2–F6", "group": "FH", "length_ang": 2.826, "bond_order": 0.11, "charge": -0.61, "hydrogen_bonds_accepted": 0, "angle_from_the_leaving_atom": 64}, {"atoms": "Hf2–O9", "group": "OH", "length_ang": 2.006, "bond_order": 0.82, "charge": -0.9, "hydrogen_bonds_accepted": 0, "angle_from_the_leaving_atom": 86}, {"atoms": "Hf2–O10", "group": "OH₂", "length_ang": 2.32, "bond_order": 0.32, "charge": -0.72, "hydrogen_bonds_accepted": 0, "angle_from_the_leaving_atom": 125}], "other_changing_bonds": [{"atoms": "F6–H19", "length_ang": 1.136, "bond_order": 0.41}, {"atoms": "F7–H19", "length_ang": 1.152, "bond_order": 0.4}]}, {"point": "intermediate 1", "what": "an intermediate with the bond whole, and a new group other than water on the metal", "molecules": "HfH₅NOF₄ + F⁻ + 2 H₂O", "free_energy_at_25_C_kJ_per_mol": {"ωB97M-V": -180.1, "PBE0-D3(BJ)": -166.9, "r²SCAN-D4": -183.6, "LC-ωPBE-D3(BJ)": -178.6, "CCSD(T)": -177.4, "ωB97M-V in C-PCM": -220.5}, "energy_without_thermal_terms_by_ωB97M-V_kJ_per_mol": -259.8, "centre": "Hf2", "centre's_charge": 1.88, "centre's_neighbours": [{"atoms": "Hf2–N5", "group": "NH₃, which leaves", "length_ang": 2.365, "bond_order": 0.35, "charge": -0.81, "hydrogen_bonds_accepted": 0}, {"atoms": "Hf2–F1", "group": "F", "length_ang": 1.997, "bond_order": 0.65, "charge": -0.6, "hydrogen_bonds_accepted": 0, "angle_from_the_leaving_atom": 87}, {"atoms": "Hf2–F3", "group": "F", "length_ang": 1.994, "bond_order": 0.67, "charge": -0.59, "hydrogen_bonds_accepted": 0, "angle_from_the_leaving_atom": 85}, {"atoms": "Hf2–F4", "group": "F", "length_ang": 1.992, "bond_order": 0.68, "charge": -0.58, "hydrogen_bonds_accepted": 0, "angle_from_the_leaving_atom": 178}, {"atoms": "Hf2–F7", "group": "F", "length_ang": 2.024, "bond_order": 0.59, "charge": -0.58, "hydrogen_bonds_accepted": 1, "angle_from_the_leaving_atom": 84}, {"atoms": "Hf2–O9", "group": "OH₂", "length_ang": 2.156, "bond_order": 0.49, "charge": -0.77, "hydrogen_bonds_accepted": 0, "angle_from_the_leaving_atom": 85}]}, {"point": "saddle 2", "what": "Between the two ends of its descents, Hf2–F7 forms.", "unstable_mode_per_cm": "140i", "that_mode_mostly_changes": ["Hf2–F7"], "free_energy_at_25_C_kJ_per_mol": {"ωB97M-V": -155.8, "PBE0-D3(BJ)": -134.3, "r²SCAN-D4": -157.2, "LC-ωPBE-D3(BJ)": -149.6, "CCSD(T)": -151.7, "ωB97M-V in C-PCM": -188.8}, "energy_without_thermal_terms_by_ωB97M-V_kJ_per_mol": -242.0, "centre": "Hf2", "centre's_charge": 1.88, "centre's_neighbours": [{"atoms": "Hf2–N5", "group": "NH₃, which leaves", "length_ang": 2.359, "bond_order": 0.36, "charge": -0.8, "hydrogen_bonds_accepted": 0}, {"atoms": "Hf2–F1", "group": "F", "length_ang": 2.006, "bond_order": 0.62, "charge": -0.59, "hydrogen_bonds_accepted": 1, "angle_from_the_leaving_atom": 82}, {"atoms": "Hf2–F3", "group": "F", "length_ang": 1.989, "bond_order": 0.69, "charge": -0.58, "hydrogen_bonds_accepted": 0, "angle_from_the_leaving_atom": 79}, {"atoms": "Hf2–F4", "group": "F", "length_ang": 1.998, "bond_order": 0.67, "charge": -0.58, "hydrogen_bonds_accepted": 0, "angle_from_the_leaving_atom": 161}, {"atoms": "Hf2–F6", "group": "F", "length_ang": 1.989, "bond_order": 0.66, "charge": -0.59, "hydrogen_bonds_accepted": 0, "angle_from_the_leaving_atom": 84}, {"atoms": "Hf2–F7", "group": "F", "length_ang": 2.872, "bond_order": 0.11, "charge": -0.67, "hydrogen_bonds_accepted": 3, "angle_from_the_leaving_atom": 64}, {"atoms": "Hf2–O9", "group": "OH₂", "length_ang": 2.294, "bond_order": 0.33, "charge": -0.73, "hydrogen_bonds_accepted": 0, "angle_from_the_leaving_atom": 120}]}, {"point": "intermediate 2", "what": "an intermediate with the bond whole, and a new group other than water on the metal", "molecules": "HfH₃NF₅⁻ + 3 H₂O", "free_energy_at_25_C_kJ_per_mol": {"ωB97M-V": -217.6, "PBE0-D3(BJ)": -198.9, "r²SCAN-D4": -216.4, "LC-ωPBE-D3(BJ)": -211.9, "CCSD(T)": -221.5, "ωB97M-V in C-PCM": -256.0}, "energy_without_thermal_terms_by_ωB97M-V_kJ_per_mol": -303.6, "centre": "Hf2", "centre's_charge": 1.88, "centre's_neighbours": [{"atoms": "Hf2–N5", "group": "NH₃, which leaves", "length_ang": 2.359, "bond_order": 0.36, "charge": -0.81, "hydrogen_bonds_accepted": 0}, {"atoms": "Hf2–F1", "group": "F", "length_ang": 2.001, "bond_order": 0.65, "charge": -0.6, "hydrogen_bonds_accepted": 0, "angle_from_the_leaving_atom": 86}, {"atoms": "Hf2–F3", "group": "F", "length_ang": 2.003, "bond_order": 0.64, "charge": -0.6, "hydrogen_bonds_accepted": 0, "angle_from_the_leaving_atom": 84}, {"atoms": "Hf2–F4", "group": "F", "length_ang": 2.008, "bond_order": 0.64, "charge": -0.56, "hydrogen_bonds_accepted": 1, "angle_from_the_leaving_atom": 179}, {"atoms": "Hf2–F6", "group": "F", "length_ang": 2.033, "bond_order": 0.57, "charge": -0.59, "hydrogen_bonds_accepted": 1, "angle_from_the_leaving_atom": 85}, {"atoms": "Hf2–F7", "group": "F", "length_ang": 2.027, "bond_order": 0.58, "charge": -0.6, "hydrogen_bonds_accepted": 1, "angle_from_the_leaving_atom": 85}]}, {"point": "saddle 3", "what": "Between the two ends of its descents, Hf2–N5 breaks.", "unstable_mode_per_cm": "153i", "that_mode_mostly_changes": ["Hf2–N5"], "free_energy_at_25_C_kJ_per_mol": {"ωB97M-V": -172.5, "PBE0-D3(BJ)": -148.2, "r²SCAN-D4": -171.8, "LC-ωPBE-D3(BJ)": -161.5, "CCSD(T)": -168.7, "ωB97M-V in C-PCM": -216.9}, "energy_without_thermal_terms_by_ωB97M-V_kJ_per_mol": -260.4, "centre": "Hf2", "centre's_charge": 1.86, "centre's_neighbours": [{"atoms": "Hf2–N5", "group": "NH₃, which leaves", "length_ang": 2.955, "bond_order": 0.15, "charge": -0.84, "hydrogen_bonds_accepted": 0}, {"atoms": "Hf2–F1", "group": "F", "length_ang": 2.008, "bond_order": 0.65, "charge": -0.6, "hydrogen_bonds_accepted": 0, "angle_from_the_leaving_atom": 144}, {"atoms": "Hf2–F3", "group": "F", "length_ang": 2.065, "bond_order": 0.53, "charge": -0.6, "hydrogen_bonds_accepted": 1, "angle_from_the_leaving_atom": 137}, {"atoms": "Hf2–F4", "group": "F", "length_ang": 2.024, "bond_order": 0.6, "charge": -0.63, "hydrogen_bonds_accepted": 0, "angle_from_the_leaving_atom": 63}, {"atoms": "Hf2–F6", "group": "F", "length_ang": 2.009, "bond_order": 0.63, "charge": -0.62, "hydrogen_bonds_accepted": 0, "angle_from_the_leaving_atom": 80}, {"atoms": "Hf2–F7", "group": "F", "length_ang": 2.011, "bond_order": 0.62, "charge": -0.62, "hydrogen_bonds_accepted": 0, "angle_from_the_leaving_atom": 83}, {"atoms": "Hf2–O8", "group": "OH₂", "length_ang": 2.323, "bond_order": 0.31, "charge": -0.73, "hydrogen_bonds_accepted": 0, "angle_from_the_leaving_atom": 64}]}, {"point": "the products' complex", "molecules": "HfHOF₅²⁻ + NH₄⁺ + 2 H₂O", "free_energy_at_25_C_kJ_per_mol": {"ωB97M-V": -222.3, "PBE0-D3(BJ)": -206.3, "r²SCAN-D4": -226.3, "LC-ωPBE-D3(BJ)": -218.3, "CCSD(T)": -220.4, "ωB97M-V in C-PCM": -265.7}, "energy_without_thermal_terms_by_ωB97M-V_kJ_per_mol": -312.2, "centre": "Hf2", "centre's_charge": 1.83, "centre's_neighbours": [{"atoms": "Hf2–N5", "group": "NH₄, which leaves", "length_ang": 4.131, "bond_order": 0, "charge": -0.63, "hydrogen_bonds_accepted": 0}, {"atoms": "Hf2–F1", "group": "F", "length_ang": 2.06, "bond_order": 0.53, "charge": -0.61, "hydrogen_bonds_accepted": 1}, {"atoms": "Hf2–F3", "group": "F", "length_ang": 2.037, "bond_order": 0.59, "charge": -0.63, "hydrogen_bonds_accepted": 0}, {"atoms": "Hf2–F4", "group": "F", "length_ang": 2.022, "bond_order": 0.61, "charge": -0.63, "hydrogen_bonds_accepted": 0}, {"atoms": "Hf2–F6", "group": "F", "length_ang": 2.049, "bond_order": 0.55, "charge": -0.61, "hydrogen_bonds_accepted": 1}, {"atoms": "Hf2–F7", "group": "F", "length_ang": 2.019, "bond_order": 0.61, "charge": -0.62, "hydrogen_bonds_accepted": 0}, {"atoms": "Hf2–O9", "group": "OH", "length_ang": 2.092, "bond_order": 0.62, "charge": -0.9, "hydrogen_bonds_accepted": 1}]}], "barrier": {"at_25_C_kJ_per_mol": {"ωB97M-V": 45.1, "PBE0-D3(BJ)": 50.7, "r²SCAN-D4": 44.6, "LC-ωPBE-D3(BJ)": 50.4, "CCSD(T)": 52.8, "ωB97M-V in C-PCM": 39.1}, "range_over_the_methods_kJ_per_mol": 13.7, "that_range_as_percent_of_ωB97M-V's_barrier": 30, "by_ωB97M-V_it_runs": "from intermediate 2 to saddle 3", "its_parts_by_ωB97M-V_kJ_per_mol": {"energy_in_a_vacuum": 77.6, "the_continuum": -34.5, "zero_point_energy": -1.4, "thermal_enthalpy": -2.5, "minus_T_times_entropy": 5.9}, "the_same_rise_by_the_structures'_B3LYP-D4_kJ_per_mol": 51.3}, "rates": [{"celsius": 25, "barrier_by_ωB97M-V_kJ_per_mol": 45.1, "log10_of_the_rate_per_second_with_1_mol_per_L_of_etchant": {"ωB97M-V": 4.9, "PBE0-D3(BJ)": 3.9, "r²SCAN-D4": 5.0, "LC-ωPBE-D3(BJ)": 4.0, "CCSD(T)": 3.5, "ωB97M-V in C-PCM": 5.9}}, {"celsius": 80, "barrier_by_ωB97M-V_kJ_per_mol": 46.0, "log10_of_the_rate_per_second_with_1_mol_per_L_of_etchant": {"ωB97M-V": 6.1, "PBE0-D3(BJ)": 5.2, "r²SCAN-D4": 6.1, "LC-ωPBE-D3(BJ)": 5.3, "CCSD(T)": 4.9, "ωB97M-V in C-PCM": 7.0}}], "net_reaction": {"about": "That bond's reaction with the neutral reagent, between separate molecules in the continuum with no explicit water, each at 1 mol/L but for water, which is pure. Against eight measured equilibria, ωB97M-V's net reactions are 28 kJ/mol (109%) too favourable for the four in which HF replaces a borate's OH, and 6 (47%) off on average for the rest. Against the NBS tables (Wagman et al., J. Phys. Chem. Ref. Data 11, Suppl. 2, 1982), ωB97M-V in SMD hydrates a lone HF 14 kJ/mol (43%) too weakly, and a water 4 kJ/mol (16%) too strongly, which by itself makes the side with HF too high.", "smiles": "F + [NH2][Hf]([F])([F])[F] >> N + [F][Hf]([F])([F])[F]", "free_energy_at_25_C_kJ_per_mol": {"ωB97M-V": -113.7, "PBE0-D3(BJ)": -109.7, "r²SCAN-D4": -117.9, "LC-ωPBE-D3(BJ)": -116.7, "CCSD(T)": -114.9, "ωB97M-V in C-PCM": -102.1}, "energy_without_thermal_terms_by_ωB97M-V_kJ_per_mol": -117.7}, "other_saddles_or_held_points": {"about": "These are the structures' own B3LYP-D4 energies, with no thermal terms, above the reactants' complex. None is on the paths above.", "list": [{"between": ["the products' complex", "intermediate 1"], "is_a_saddle": true, "energy_kJ_per_mol": 7.4, "changing_bonds_ang": ["Hf–N 3.04"]}]}, "starts_in_the_search": 10071, "series": ["MF₃–NH₂, in which what changes is the element M", "HfF₃–NH₂ with each etchant"], "structures_ang": {"the separate cluster": ["N -0.289 0.734 0.953", "Hf 0.154 -0.450 -0.626", "F 2.086 -0.776 -0.618", "F -0.419 0.489 -2.238", "F -0.733 -2.159 -0.303", "H -0.508 1.731 0.903", "H -0.292 0.431 1.929"], "the reactants' complex": ["F -0.189 1.070 -2.924", "Hf -0.319 1.146 -0.930", "F -2.181 0.282 -0.946", "F -1.049 2.998 -0.851", "N -0.724 1.115 1.412", "F 2.360 -1.689 0.590", "F 3.563 0.246 0.844", "O -2.080 -2.302 -0.178", "O 1.571 1.575 -0.512", "O 0.244 -0.987 -0.644", "H -1.722 1.124 1.643", "H -0.331 0.279 1.854", "H -0.305 1.919 1.889", "H -2.409 -1.429 -0.484", "H -2.373 -2.936 -0.850", "H 3.015 -0.684 0.739", "H 2.331 1.196 -0.032", "H -0.478 -1.641 -0.462", "H 1.076 -1.281 -0.160"], "saddle 1": ["F 1.340 2.664 -0.400", "Hf 0.494 0.944 -1.017", "F -1.234 1.585 -1.820", "F 1.725 1.237 -2.574", "N 0.044 -0.902 -2.438", "F -1.412 -0.914 -0.068", "F -0.272 -1.914 1.643", "O 0.280 0.299 3.082", "O 1.574 -0.337 0.085", "O -0.722 1.477 0.885", "H 0.870 -1.484 -2.599", "H -0.300 -0.618 -3.359", "H -0.671 -1.498 -2.013", "H -0.299 0.384 3.855", "H 0.081 -0.589 2.703", "H -0.302 1.160 1.734", "H 1.225 -1.021 0.680", "H -1.547 0.963 0.835", "H -0.873 -1.435 0.785"], "intermediate 1": ["F -3.092 0.213 -1.214", "Hf -1.341 -0.744 -1.134", "F -0.885 -0.299 -3.023", "F -2.099 -2.535 -1.568", "N -0.371 1.355 -0.641", "F -0.016 -0.768 2.684", "F 0.515 -1.454 -0.747", "O 2.923 -0.302 -0.276", "O -1.649 -0.887 0.995", "O 1.595 1.151 1.757", "H -1.078 2.083 -0.496", "H 0.226 1.687 -1.404", "H 2.082 -0.742 -0.528", "H 3.152 0.251 -1.039", "H 2.150 0.693 1.090", "H -2.505 -0.645 1.379", "H -0.860 -0.839 1.820", "H 0.219 1.345 0.204", "H 1.033 0.436 2.142"], "saddle 2": ["F 1.672 1.413 -0.523", "Hf 1.344 -0.544 -0.816", "F 1.615 -0.658 -2.783", "F 3.267 -1.085 -0.744", "N -0.721 0.263 -1.619", "F 0.376 -2.272 -0.626", "F -0.628 0.027 1.192", "O -0.362 2.662 1.045", "O 1.657 -0.807 1.442", "O -2.667 -1.610 0.950", "H -1.332 0.481 -0.827", "H -1.214 -0.417 -2.204", "H -3.416 -1.187 1.395", "H -1.913 -0.976 1.064", "H -0.567 1.706 1.181", "H 2.341 -0.266 1.867", "H 0.761 -0.456 1.726", "H 0.413 2.611 0.459", "H -0.626 1.116 -2.177"], "intermediate 2": ["F 0.081 -1.369 2.966", "Hf -0.489 -0.822 1.127", "F -1.823 -2.314 1.049", "F 0.964 -1.824 0.168", "N -2.222 0.359 2.205", "F -1.269 -0.045 -0.581", "F 0.577 0.891 1.329", "O -0.188 0.273 -3.049", "O 2.634 1.620 -0.394", "O 2.240 -0.653 -2.025", "H -2.611 -0.163 2.997", "H -1.915 1.264 2.577", "H 1.924 1.435 0.252", "H -3.008 0.557 1.577", "H -0.638 0.212 -2.177", "H -0.152 1.222 -3.244", "H 2.581 0.857 -1.012", "H 1.432 -0.326 -2.484", "H 1.880 -1.173 -1.279"], "saddle 3": ["F 0.089 -3.317 -0.202", "Hf -0.536 -1.411 -0.299", "F 0.650 -1.374 1.391", "F -1.407 -2.115 -1.986", "N -2.248 0.479 -1.791", "F -2.252 -1.641 0.720", "F 0.926 -0.608 -1.421", "O -0.686 0.742 0.559", "O 2.931 -0.103 1.860", "O 1.593 2.084 0.928", "H 2.181 1.369 1.285", "H -1.797 0.425 -2.707", "H -1.218 1.238 -0.086", "H -3.079 -0.113 -1.846", "H 0.157 1.262 0.705", "H 3.613 -0.437 1.258", "H -2.586 1.441 -1.693", "H 2.136 -0.662 1.687", "H 1.531 2.741 1.637"], "the products' complex": ["F -0.079 -1.802 0.007", "Hf 0.090 -1.000 1.896", "F -1.409 -2.254 2.468", "F 0.142 -0.257 3.777", "N 1.185 1.679 -1.052", "F -1.282 0.425 1.361", "F 1.469 -2.398 2.366", "O -1.633 1.338 -1.174", "O 1.591 0.299 1.235", "O -1.239 -1.168 -2.311", "H 1.501 2.651 -0.985", "H -0.824 -1.481 -1.473", "H 0.148 1.651 -1.197", "H 1.653 1.231 -1.847", "H -1.611 0.484 -1.666", "H 2.526 0.122 1.412", "H -2.019 -1.729 -2.432", "H 1.411 1.151 -0.151", "H -1.621 1.058 -0.233"]}, "run_times": ["search by a learned potential (OrbMol-v2) plus a model of solvation, 5 runs (12 to 19 atoms): 138 to 1,885 s each on 16 vCPUs (AMD EPYC, Intel Xeon).", "convergence of saddles, with the descents to their ends, by B3LYP-D4 in C-PCM water, in PySCF, 4 runs (19 atoms): 408 to 697 s each on 8 vCPUs (AMD EPYC, Intel Xeon).", "relaxation of the lowest candidates by B3LYP-D4 in C-PCM water, in PySCF, 4 runs (19 atoms): 278 to 445 s each on 8 vCPUs (AMD EPYC, Intel Xeon).", "vibrations by B3LYP-D4 in C-PCM water, in PySCF, 7 runs (19 atoms): 324 to 700 s each on 16 vCPUs (AMD EPYC, Intel Xeon).", "def2-TZVPD single points in PySCF, in four functionals in SMD water, and in ωB97M-V also in C-PCM and a vacuum, 14 runs (2 to 19 atoms): 11 to 583 s each on 4 vCPUs (AMD EPYC, Intel Xeon).", "search by a learned potential (OrbMol-v2) plus a model of solvation, 4 runs (2 to 7 atoms): 11 to 141 s each on 4 vCPUs (AMD EPYC).", "relaxation of the lowest candidates by B3LYP-D4 in C-PCM water, in PySCF, 8 runs (2 to 12 atoms): 12 to 130 s each on 4 vCPUs (AMD EPYC, Intel Xeon).", "vibrations by B3LYP-D4 in C-PCM water, in PySCF, 7 runs (2 to 12 atoms): 7 to 189 s each on 4 vCPUs (AMD EPYC, Intel Xeon)."]}